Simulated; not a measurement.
{"formula": "C9H7CrNO3", "space_group": "P-1", "property": "refractive index and optical absorption", "method": {"name": "r²SCAN+rVV10 by independent particles, moved to HSE06's gap, without excitons, local fields, phonons or spin–orbit coupling", "program": "dft", "known_error": "In our tests on three crystals of molecules or rare-gas atoms the refractive index was 6 to 9% too high, partly because their relaxed cells are denser than the measured ones."}, "notes": ["The onsets rest on HSE06's gap, which is too narrow in such crystals, and leave out excitons, which lower a real edge and so take back much of that error, or reverse it. In our two tests, that gap lay 0.3 and 0.4 eV above the measured edge of absorption.", "Coordinates of k are in the reciprocal axes of the conventional cell.", "The remaining notes are on the crystal's structure and ground state.", "In a crystal of molecules, the gap in r²SCAN+rVV10 was typically 35 to 45% narrower than by G₀W₀ in our tests."], "structure": {"cell": {"a": 6.914, "b": 7.149, "c": 9.278, "alpha": 82.63, "beta": 84.5, "gamma": 70.52}, "sites": [["N", "2i", 0.0516, 0.2595, 0.2802], ["H", "2i", 0.0273, 0.3428, 0.1832], ["H", "2i", 0.0563, 0.3287, 0.3673], ["H", "2i", 0.1276, 0.0499, 0.0522], ["H", "2i", 0.2131, 0.0124, 0.5101], ["H", "2i", 0.2492, 0.6811, 0.0651], ["H", "2i", 0.3343, 0.6463, 0.5228], ["H", "2i", 0.3448, 0.474, 0.3008], ["Cr", "2i", 0.4803, 0.8324, 0.2489], ["C", "2i", 0.1388, 0.0604, 0.2837], ["C", "2i", 0.1655, 0.9617, 0.1557], ["C", "2i", 0.2146, 0.9413, 0.4139], ["C", "2i", 0.2337, 0.7524, 0.1636], ["C", "2i", 0.2838, 0.7318, 0.4203], ["C", "2i", 0.2886, 0.6348, 0.2967], ["C", "2i", 0.3071, 0.2764, 0.6374], ["C", "2i", 0.344, 0.2926, 0.8918], ["C", "2i", 0.4369, 0.949, 0.7919], ["O", "2i", 0.1633, 0.3489, 0.5678], ["O", "2i", 0.2224, 0.3818, 0.9756], ["O", "2i", 0.3807, 0.8113, 0.8142]], "relaxed_in": "r²SCAN+rVV10", "starting_structure": "a measured one from the Crystallography Open Database"}, "values": {"refractive_index_at_long_wavelengths": 1.93, "electronic_permittivity": 3.73, "refractive_index_at_589_nm": 2.01, "refractive_index_at_589_nm_by_polarisation": {"nearly perpendicular to the ab plane": 1.92, "at 14° from b": 2.0, "at 34° from a": 2.1}, "birefringence_at_long_wavelengths": 0.137, "birefringence_at_589_nm": 0.174, "abbe_number": 17, "onset_of_direct_absorption_at_1_per_μm_eV": 4.08, "onset_above_band_gap_eV": 0.04, "onset_of_direct_absorption_at_10_per_μm_eV": 4.13, "direct_absorption_at_589_nm_per_μm": 0, "efficiency_of_an_ideal_solar_cell_0.5_μm_thick_by_direct_absorption_percent": 0.0}, "ground_state": {"method": "r²SCAN+rVV10", "program": "dft", "energy_above_hull_meV_per_atom": 322, "magnetic_order": "none"}, "notes_on_the_results": {"notes": ["Every transition is moved up by 0.88 eV, which makes the least direct gap 4.08 eV, as in HSE06. The band gap in HSE06 is 4.05 eV, and without phonons nothing is absorbed between the two.", "The transition across r²SCAN+rVV10's least direct gap, at the zone-boundary point k = (0.5, 0, 0), is forbidden or nearly so: its Kane energy 2|p|²/m is under 0.01 eV. The first transition at that point whose mean Kane energy is 1 eV or more lies 0.57 eV higher. But absorption is strong just above that gap, so the transition across the least direct gap doesn't describe the edge.", "Some polarisation reaches 1 per μm at 4.08 eV, and at 4.33 eV all of them do, a spread of 0.25 eV. The first polarisation lies at 46° from a and the last nearly perpendicular to the ac plane, 79° apart.", "Up to 11 eV, the mean ε₂, smoothed by 0.1 eV, has 5 peaks, of which the lowest in energy and the most prominent are 4.5 at 4.9 eV, 8.4 at 6.0 eV, 2.7 at 7.0 eV and 3.2 at 8.0 eV.", "The remaining notes are on the crystal's structure and ground state.", "Its volume ends 6% smaller than in the measured structure from which it began. The calculation leaves out thermal and zero-point expansion."]}, "run_times": {"this_property": ["HSE06 single point with band energies (42 atoms, 12 k-points, bands at 7 k-points): 23 s on 16 vCPUs (AMD EPYC).", "r²SCAN+rVV10 single point with independent-particle optics (42 atoms, 48 k-points, 193 bands, k·p interpolation between the k-points): 29 s on 16 vCPUs (AMD EPYC).", "r²SCAN+rVV10 single point with independent-particle optics (42 atoms, 48 k-points, 1 k-point for the optics, 70 empty bands): 36 s on 16 vCPUs (AMD EPYC).", "Together these used 23 vCPU-minutes."]}}